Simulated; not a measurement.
{"formula": "Nb5Si3", "space_group": "P6_3/mcm", "property": "dilute substitutional solute", "of": {"solute": "Rh"}, "method": {"name": "r²SCAN supercell, relaxed in a fixed cell and corrected for its strain", "program": "dft", "known_error": "In pure non-magnetic metals, plain r²SCAN missed 22 measured heats of solution by 0.13 eV on average and up to 0.5, 32 changes of volume by 0.6 Å³ and up to 3.8, with transition metals' the worst, and 18 bindings with a vacancy by 0.07 eV and up to 0.2, and all three heats at saturation were 0.3 to 0.7 eV too high; no compound was checked."}, "notes": ["One atom of Rh took the place of one of Si or Nb in a supercell of 96 atoms that repeats every 10.5 Å, and the atoms were relaxed in the fixed cell. Each of three unlike sites was calculated.", "An element's sites are numbered in the order in which the structure lists them.", "The remaining notes are on the crystal's structure and ground state.", "A real form can lie above another if it is made at high pressure or temperature. DFT can also misrank two forms, as r²SCAN puts rutile above anatase, and hcp Co above bcc."], "values": {"replaces": "Si", "heat_of_solution_from_its_element_eV": -0.22, "chemical_potential_of_the_replaced_atom_for_that_heat_from_its_element_eV": -1.37, "heat_of_solution_at_saturation_eV": 0.95, "change_of_volume_Å3_per_solute_atom": 1.6}, "structure": {"cell": {"a": 7.557, "c": 5.25}, "sites": [["Nb", "4d", "1/3", "2/3", 0], ["Nb", "6g", 0.2506, 0, 0.25], ["Si", "6g", 0.607, 0, 0.25]], "relaxed_in": "r²SCAN", "starting_structure": "a calculated one from the Materials Project"}, "ground_state": {"method": "r²SCAN", "program": "dft", "energy_above_hull_meV_per_atom": 107, "magnetic_order": "none"}, "notes_on_the_results": {"notes": ["Its heat of solution on Si is −0.22 eV, counted from fcc Rh (space group Fm-3m), so dissolving it gives off heat. By these energies the host lies above a mixture of other phases, and so can't grow in equilibrium. The conditions that those would set stand in for its growth, with a chemical potential, counted from the element at 0 K, of −1.37 eV for Si. The heat would be −0.13 eV on Nb2 and 0.12 eV on Nb1. At saturation the heat on Si is 0.95 eV, with chemical potentials, counted from the elements at 0 K, of −1.17 eV for Rh and −1.37 eV for Si, in equilibrium with solid Nb₃Si₂ from the Materials Project, solid Nb₂Si (structure by analogy) and solid NbRhSi from the Materials Project. That heat depends on how stable solid Nb₂Si really is, for which only a predicted structure was used. The higher the heat at saturation, the less dissolves. The host lies 46 meV per atom above its competing phases of other formulas, and is taken as level with them for the chemical potentials, which is a convention: setting them by the host and some of those phases could move a heat by many times that much.", "With the Rh on Si, relaxing moves the nearest atoms: 9 Nb by between 0.02 Å inwards and 0.11 Å outwards; 2 Si by 0.07 Å inwards on average. The Rh ends 0.06 Å off the site, and as nearest neighbours has 9 Nb at 2.67 to 2.95 Å and 2 Si at 2.94 to 3.02 Å. By the cell's stress and the host's bulk modulus, each atom of Rh would swell the crystal by 1.6 Å³, or 10% of a mean atom's volume. The solute is set against the supercell relaxed without it, which lies 0.08 eV under the undistorted crystal. The Rh has next to no moment.", "On Nb2 the Rh would change the volume by −4.6 Å³, and has 5 Si at 2.48 to 2.81 Å. On Nb1 it would change the volume by −4.6 Å³, and has 6 Si at 2.50 to 2.80 Å and 2 Nb at 2.64 Å.", "No site between the atoms was calculated. Each cell was relaxed again after the Rh had been pushed 0.3 Å off its place, so that no symmetry could hold it. That lowered the cell's energy by 0.04 eV for the lone Rh on Si and 0.11 eV for the lone Rh on Nb1, and the results above are for those forms. A lower form may still have been missed. Zero-point motion and the entropy of vibrations are left out.", "The remaining notes are on the crystal's structure and ground state.", "The crystal lies 107 meV per atom above another structure of this formula, a measured one (COD 1528784) in space group I4/mcm."]}, "run_times": {"this_property": ["Choice of a supercell: 2 s on 16 vCPUs (AMD EPYC).", "r²SCAN single point, 21 runs: from 11 s (16 atoms, 900 k-points) to 9.2 min (96 atoms, 150 k-points) on 16 vCPUs, summing to 90 min.", "r²SCAN relaxation in a fixed cell, 12 runs (96 atoms, 12 k-points): from 48 s (6 steps) to 5.0 min (12 steps) on 16 vCPUs (AMD EPYC), summing to 26 min.", "Together these used 31 vCPU-hours.", "Its runs, timed or not, include those on the perfect crystal, but not any shared ones behind its elements' energies and its competing phases."]}}